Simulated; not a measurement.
{"formula": "K3CrPu2Se6", "space_group": "C2/m", "property": "electric field gradients and quadrupole couplings", "method": {"name": "r²SCAN+rVV10", "program": "dft", "known_error": "In our tests on 74 crystals, none a known magnet or with a U, 83 quadrupole couplings lay typically 10% from the measured ones, but small ones can be far off, and in four salts with nearly degenerate d orbitals Fe's Mössbauer splittings were mostly 1.6 to 3 times too large."}, "notes": ["The gradients are for atoms at rest. Vzz is the tensor's principal value of largest size. A coupling is the size of eQVzz/h, for the isotope's tabulated quadrupole moment Q (Stone, IAEA, INDC(NDS)-0833, 2021). A site's number counts its element's sites in the structure's order.", "Spin–orbit coupling is left out, which can move the gradients at and beside Pu. In our tests it moved some heavy elements' by next to nothing, and Bi's in Bi₂Se₃ by over half.", "The gradients are those of the magnetic state, whose order, uneven filling of the orbitals or slight distortion can give a site a gradient or an asymmetry that the structure's symmetry forbids. Where it makes a site's atoms differ, the largest is given. An NQR line leaves out the hyperfine field of that order, which would split it.", "The remaining notes are on the crystal's structure and ground state.", "A partly filled 5f shell has several states in r²SCAN, and a calculation can end in one that is up to 0.1 eV per atom above the lowest, with another gap and another ranking of the magnetic orders.", "r²SCAN puts the filled 5f levels of plutonium too high and the empty ones too low, so the real gap may be much wider than r²SCAN's.", "r²SCAN+rVV10 can choose the wrong magnetic order, or give one to a crystal that really has none."], "caution": "The crystal's structure or ground state is in some doubt; see the notes after the results.", "values": {"sites": {"K1": {"Vzz_1e21_V_per_m2": -2.28, "asymmetry": 0.43, "Vzz_axis": "at 37° to its shortest bond (to Se)", "isotope": "39K", "quadrupole_coupling_size_MHz": 3.32, "highest_NQR_line_MHz": 1.71}, "K2": {"Vzz_1e21_V_per_m2": -1.93, "asymmetry": 0.08, "Vzz_axis": "along c", "isotope": "39K", "quadrupole_coupling_size_MHz": 2.81, "highest_NQR_line_MHz": 1.41}, "Cr": {"Vzz_1e21_V_per_m2": 0.33, "asymmetry": 0.29, "isotope": "53Cr", "quadrupole_coupling_size_MHz": 1.21, "highest_NQR_line_MHz": 0.611}, "Pu": {"Vzz_1e21_V_per_m2": null}, "Se1": {"Vzz_1e21_V_per_m2": 13.3, "asymmetry": 0.21}, "Se2": {"Vzz_1e21_V_per_m2": 12.2, "asymmetry": 0.07}}}, "structure": {"cell": {"a": 7.119, "b": 12.531, "c": 7.873, "beta": 107.98}, "sites": [["K", "2a", 0, 0, 0], ["K", "4g", 0, 0.3268, 0], ["Cr", "2d", 0, 0.5, 0.5], ["Pu", "4h", 0, 0.1651, 0.5], ["Se", "4i", 0.2621, 0, 0.7033], ["Se", "8j", 0.2186, 0.3476, 0.6987]], "relaxed_in": "r²SCAN+rVV10", "starting_structure": "a calculated one from the Alexandria database"}, "ground_state": {"method": "r²SCAN+rVV10", "program": "dft", "energy_above_hull_meV_per_atom": 49, "magnetic_order": "ferromagnetic"}, "notes_on_the_results": {"notes": ["In 10²¹ V/m², Vzz comes out as +18.5 (asymmetry 0.13) at Pu. That isn't given as a value, since the f shell may be partly filled, and this calculation can't be relied on for which of its orbitals are filled.", "The remaining notes are on the crystal's structure and ground state.", "The ground state's moments on plutonium are the spins alone, without the orbital moments that spin–orbit coupling brings. The real moments on plutonium, and their order, may be quite different, or they may vanish.", "A further run with spin–orbit coupling ended with markedly other moments than the ground state's, which may or may not be the coupling's doing."]}, "run_times": {"this_property": ["r²SCAN+rVV10 single point with electric field gradients (12 atoms, 192 k-points, spin-polarised): 3.1 min on 16 vCPUs (Intel Xeon)."]}}